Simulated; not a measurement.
{"formula": "Pb2BiAuTe2S3", "space_group": "Pmmn", "property": "plasma frequency and Fermi velocity", "method": {"name": "r²SCAN+rVV10", "program": "The DFT code and BoltzTraP2 26.3.1", "known_error": "In our tests on 28 metals, its plasma frequencies missed the measured ones by 13% in the median and were mostly too high, most of all in the magnets Fe and FeSn, at 1.7 and 2.6 times the measured."}, "notes": ["BoltzTraP2 interpolated the bands from 3680 irreducible k-points. The sums over the Fermi surface are at 300 K, without spin–orbit coupling. The plasma frequency is Drude's, unscreened. All electrons are taken to have one mean free path λ, which isn't calculated. Correlations that make electrons heavier are left out."], "caution": "Some of these results are doubtful; see the notes after them.", "structure": {"origin_choice": 2, "cell": {"a": 4.087, "b": 12.363, "c": 9.434}, "sites": [["Pb", "4e", 0.25, 0.5783, 0.1841], ["Bi", "2a", 0.25, 0.25, 0.1401], ["Au", "2b", 0.25, 0.75, 0.5062], ["Te", "4e", 0.25, 0.1093, 0.4888], ["S", "2a", 0.25, 0.25, 0.8635], ["S", "4e", 0.25, 0.5919, 0.8871]], "relaxed_in": "r²SCAN+rVV10", "starting_structure": "a measured one from the Crystallography Open Database"}, "values": {"plasma_frequency_eV": 2.23, "rms_fermi_velocity_1e5_m_per_s": 8.46, "resistivity_times_mean_free_path_1e-16_ohm_m2": 86.3, "lowest_plasma_frequency_eV": 0.13, "highest_plasma_frequency_eV": 2.93, "resistivity_times_mean_free_path_along_best_axis_1e-16_ohm_m2": 51.2, "resistivity_times_mean_free_path_along_worst_axis_1e-16_ohm_m2": null}, "ground_state": {"method": "r²SCAN+rVV10", "program": "dft", "energy_above_hull_meV_per_atom": 0, "magnetic_order": "none"}, "notes_on_the_results": {"notes": ["The plasma frequency is 2.93 eV along a, 2.51 along b and 0.13 along c, with a root mean square of 2.23. On their own k-mesh, these sums have 0.070 states per eV and atom at the Fermi level.", "The resistivity times λ is 51.2 × 10⁻¹⁶ Ω m² along a, 65.8 along b and 22000 along c, with a harmonic mean of 86.3. A product of over 999 isn't given as a value, since it is only rough, and the k-mesh's noise can make it far too low.", "A plasma frequency under 0.2 eV may be mostly the k-mesh's noise.", "The remaining notes are on the crystal's structure and ground state.", "Learned potentials relaxed some other structures of this formula and put them higher, and DFT didn't calculate them, so one may still be lower."]}, "run_times": {"this_property": ["r²SCAN+rVV10 single point with band energies, 15 runs (18 atoms, 120 k-points): from 19 s (bands at 40 k-points) to 2.6 min (bands at 699 k-points) on 16 vCPUs (AMD EPYC), summing to 19 min.", "BoltzTraP2, band interpolation and Boltzmann transport, 5 runs (18 atoms, 4 bands): from 2 s (40 irreducible k-points) to 11 s (1,398 irreducible k-points) on 4 vCPUs, summing to 22 s.", "BoltzTraP2, band interpolation and Boltzmann transport (18 atoms, 4 bands, 3,680 irreducible k-points): 45 s on 32 vCPUs (AMD EPYC).", "Together these used 5.4 vCPU-hours."]}}